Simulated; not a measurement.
{"formula": "ZnTe", "space_group": "F-43m", "property": "point defect", "of": {"defect": "La on Zn's site"}, "method": {"name": "HSE06 supercell at one k-point, with the atoms relaxed from where r²SCAN+rVV10 left them after a search in PBEsol, and corrected for its size, with r²SCAN+rVV10's changes of energy in a larger supercell of 128 atoms", "program": "VASP 6.6.1, with our DFT code for the band gap and the permittivities, and pydefect 0.10.1 for the correction", "known_error": "Twenty donors' levels were 0.13 eV from measured ones on average, but the eight deeper than 0.1 eV were 0.3 off and the worst 1.2; those tests had no larger supercell and no relaxation in the hybrid. This method failed a later check on impurities of many sorts, though it would have passed without the cases in Ge. It missed 11 of 52 measured levels, and we allowed at most a fifth. With each missed one put at a band edge, it was off by 17% of the gap on average, and a guess of mid-gap by 24%. That leaves out 54 more, which it hadn't settled or hadn't been run for. Of the 33 in hosts other than Ge it missed 2, and was off by 9%, against that guess's 24%."}, "notes": ["Charges from +1 to −3 were calculated, in a supercell of 54 atoms whose images lie 12.9 Å apart. There, at one mean-value k-point, away from Γ, VASP relaxed 20 defect structures with PBEsol, and then, with r²SCAN+rVV10, the best at each charge that the defect held. A relaxation stops, often at its first step in the second functional, once it is predicted to gain under 4 meV more in the first or 8 meV in the second, and that gain is counted. One that runs out of steps may have up to 50 meV left. The size correction (after Kumagai and Oba) uses a static permittivity of 10.3.", "Only the nearest neighbours are listed, so longer bonds may be left out.", "The remaining notes are on the crystal's structure and ground state.", "The gap in r²SCAN+rVV10 is typically 20 to 30% too narrow, by our tests.", "With spin–orbit coupling a gap in r²SCAN+rVV10 is usually too narrow, so it needn't be nearer the real one than the gap without."], "caution": "Some of these results are doubtful; see the notes after them.", "structure": {"cell": {"a": 6.082}, "sites": [["Zn", "4a", 0, 0, 0], ["Te", "4c", 0.25, 0.25, 0.25]], "relaxed_in": "r²SCAN+rVV10", "starting_structure": "a measured one from the Crystallography Open Database"}, "values": {"host_band_gap_eV": 2.32, "stable_charges": null, "transition_levels": [{"charges": "+1/0", "above_valence_band_eV": null, "below_conduction_band_eV": null}, {"charges": "0/-1", "above_valence_band_eV": null, "below_conduction_band_eV": null}]}, "ground_state": {"method": "r²SCAN+rVV10", "program": "our DFT code", "energy_above_hull_meV_per_atom": 0, "magnetic_order": "none"}, "notes_on_the_results": {"notes": ["VASP then relaxed the perfect cell and six of the defect's structures in HSE06, on the same lattice but without dispersion forces. The perfect cell's atoms hardly moved. The valence-band top is the perfect cell's highest level, moved by r²SCAN's step from its k-point to the true top, and the gap of 2.3 eV is HSE06's by our DFT code. These values leave out spin–orbit coupling, which narrows the ground state's gap by 0.28 eV.", "The study in r²SCAN has these doubts. At a charge of 0 the electron settles on La, whose empty 4f levels r²SCAN puts too low, so that charge's energy and levels aren't settled. Whether a charge more negative than 0 is stable isn't known, since that turns on an energy that this method can't give. The hybrid started only from its structures, so a level beside a charge of 0 isn't settled here either.", "With r²SCAN+rVV10, VASP also relaxed the states that are stable or nearly so in a larger supercell, of 128 atoms whose images lie 17.2 Å apart, and corrected them likewise. That changed their energies by +0.09 eV at +1, +0.09 eV at 0 and −0.03 eV at −1. HSE06 wasn't run in that cell, and its energies at those charges are given the same changes.", "As the Fermi level rises through the gap, the defect's charge seems to go from +1 to 0, then −1. (+1/0) isn't settled: at a charge of 0, the study in r²SCAN, with self-interaction taken out, traps its electron, and the hybrid binds it less than that study does, and by under 0.6 eV if at all, starting from a structure from that study. Whatever that state's energy, the charges +1 and −1 cross 2.23 eV above the valence-band top and 0.09 eV below the conduction-band bottom, so the donor level is at least that deep. (0/−1) isn't settled: at a charge of 0, the study in r²SCAN, with self-interaction taken out, traps its electron, and the hybrid binds it less than that study does, and by under 0.6 eV if at all, starting from a structure from that study. The charge of −1 may not be stable at all, since the state at a charge of 0 may lie lower.", "Counting from the valence-band top, the study from r²SCAN+rVV10's energies, in the same gap, has (+1/0) at 1.96 eV; (0/−1) unsettled at 2.25 eV. That study's energy at a charge of 0 isn't plain r²SCAN's, whose self-interaction tends to spread a carrier. The trapped electron's energy is taken from its orbital, as calculated in the same structure without that carrier. Not all of that study's levels are settled.", "At a charge of +1, it has 5 Te at 2.99 to 3.64 Å and 3 Zn at 3.40 to 3.44 Å, where Zn had 4 Te at 2.63 Å, and lies 1.5 Å off the site. At a charge of −1, it has 2 Zn at 2.95 to 3.53 Å and 4 Te at 2.99 to 3.39 Å, where Zn had 4 Te at 2.63 Å, and lies 1.2 Å off the site, and one Zn atom has moved 1.9 Å towards the defect's site.", "The defect's own relaxation in HSE06 gained 0.01 eV at +1, 0.03 eV at −1, 0.03 eV at −2 and 0.03 eV at −3. With self-interaction taken out, the study in r²SCAN traps an electron 0.36 eV from the conduction-band bottom, at a charge of 0. Methods can differ by half an eV or more on such a carrier, even on one structure.", "At a charge of −3 at least one starting structure didn't settle, or rearranged the whole cell, and is left out. Where La has a partly filled d or f shell, its levels are less sure, since its starting structures and spins come from semilocal functionals, and a hybrid too can misplace such a shell.", "These further numbers aren't settled. A state at a charge of 0 isn't counted, since a carrier is bound less than in r²SCAN with its self-interaction taken out. If it is counted, then by HSE06's own states, at +1, 0, −1, −2 and −3, (+1/0) lies 0.17 eV below the conduction-band bottom, and (0/−1) lies 0.01 eV below the conduction-band bottom.", "This defect has settled charges or levels only in r²SCAN+rVV10, so no other functional confirms them.", "Across a series of dopants on Zn's site in this crystal, r²SCAN+rVV10 and HSE06 agree on the trend of the levels that both give as values. Among 5 dopants, 13 pairs of those levels have the same charges and lie at least 5% of the gap apart in some functional, and both put 13 of these pairs in the same order. That leaves out any level that one of them doesn't settle, on which they may agree less. On whether a dopant can turn positive, negative, both or neither anywhere in the gap, they agree for 4 of the 5 whose stable charges both give. DD-RSH-CAM has too few of those levels to be compared."]}, "run_times": {"this_property": ["Our DFT code, r²SCAN single point, 2 runs (2 atoms): 4 s (6×6×6 k-mesh) and 5 s (9×9×9 k-mesh) on 4 vCPUs (AMD EPYC).", "Our DFT code, r²SCAN single point with band energies, 3 runs (2 atoms): from 3 s (6×6×6 k-mesh, bands at 9 k-points) to 4 s (6×6×6 k-mesh, bands at 45 k-points) on 4 vCPUs (AMD EPYC), summing to 10 s.", "Our DFT code, HSE06 single point with band energies (2 atoms, 6×6×6 k-mesh, bands at 3 k-points): 14 s on 16 vCPUs (AMD EPYC).", "Our DFT code, r²SCAN DFPT Γ-point phonons, permittivity and Born charges with their ground state (2 atoms, 7×7×7 k-mesh, further k-points of its own for the field's response): 13 s on 4 vCPUs (AMD EPYC).", "pydefect, finite-size charge corrections, 32 runs: 1 to 4 s each on 4 vCPUs, summing to 68 s.", "Its runs, timed or not, include those on the perfect crystal, and the semilocal search for the defect's structures."]}}